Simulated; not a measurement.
{"formula": "BaRh2Cu3", "space_group": "Cmcm", "property": "magnetic ground state among collinear orders", "method": {"name": "r²SCAN", "program": "dft", "known_error": "On metals with no moment on V to Ni or in an f shell in our tests, it told rightly whether a magnet has a net moment or is an antiferromagnet in 4 of 7, gave moments to 7 of 18 that have no magnetic order, and made weak magnets' moments several times too large. Its competing phases and elements may have used any of our builds. Put on one zero, their energies agreed within 0.13 meV per atom in nine of ten, but about one magnetic run in fifty ended in another state."}, "notes": ["The moments are spins alone, and a site's is that within a sphere whose radius is about 0.4 of its atom's shortest bond."], "caution": "Some of these results are doubtful; see the notes after them.", "structure": {"cell": {"a": 10.255, "b": 8.309, "c": 5.143}, "sites": [["Ba", "4c", 0, 0.1793, 0.25], ["Rh", "8e", 0.2937, 0, 0], ["Cu", "4c", 0, 0.5739, 0.25], ["Cu", "8g", 0.2028, 0.7635, 0.25]], "relaxed_in": "r²SCAN", "starting_structure": "a calculated one from the Alexandria database"}, "values": {"magnetic_order": "antiferromagnetic", "kind_of_order_is_decided_in_this_method": true, "net_moment_μB_per_formula_unit": 0.0, "site_moments_μB": {"Rh": [0.4, -0.4]}, "list_of_orders": [{"order": "the ground state's order (spins opposed in all of the Rh–Rh pairs at 4.21 Å and all at 4.23 Å)", "energy_meV_per_magnetic_atom": -9.2}, {"order": "spins opposed in none of the Rh–Rh pairs at 4.21 Å and all at 4.23 Å", "energy_meV_per_magnetic_atom": -6.6}, {"order": "spins opposed in all of the Rh–Rh pairs at 4.21 Å and half at 4.23 Å", "energy_meV_per_magnetic_atom": -5.4}, {"order": "spins opposed in all of the Rh–Rh pairs at 4.21 Å and none at 4.23 Å", "energy_meV_per_magnetic_atom": -3.5}, {"order": "no moments", "energy_meV_per_magnetic_atom": 0}]}, "ground_state": {"method": "r²SCAN", "program": "dft", "energy_above_hull_meV_per_atom": 38}, "notes_on_the_results": {"notes": ["By their coarse meshes of k-points, the list's energies can be several meV off.", "Spins are parallel out to 2.57 Å, and opposed in all of the Rh–Rh pairs at 4.23 Å and in all at 4.25 Å. The spins form alternating (110) layers, 2.7 to 3.8 Å apart. DFT often gives a metal weak moments that the real one lacks, so this one's may not be real.", "This is the lowest state found from 19 collinear starts. The list's distances and energies, per Rh, are from rougher runs with fewer k-points, on the structure relaxed from parallel spins. With the two compared states relaxed and with the full k-points, this state lies 10.2 meV per Rh below the state without moments. The list leaves out further states, from −3.3 up.", "The ground state leaves out spin–orbit coupling, which is strong on Rh, and can change or remove the moments, and with them the order and any gap."]}}